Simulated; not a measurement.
{"formula": "ZrAuIn", "space_group": "F-43m", "property": "point defect", "of": {"defect": "In vacancy"}, "method": {"name": "r²SCAN supercell at one k-point, searched from several starting structures in PBEsol, corrected for its size, and set against HSE06's band edges", "program": "VASP 6.6.1, with our DFT code for the band edges and the permittivity, and pydefect 0.10.1 for the correction"}, "notes": ["The remaining notes are on the crystal's structure and ground state.", "In an intermetallic compound, boride, carbide or silicide of a transition metal, the gap in r²SCAN can be too wide as well as too narrow.", "With spin–orbit coupling a gap in r²SCAN is usually too narrow, so it needn't be nearer the real one than the gap without."], "caution": "Some of these results are doubtful; see the notes after them.", "values": {"host_band_gap_eV": 0.68, "stable_charges": null, "transition_levels": [{"charges": "+2/+1", "above_valence_band_eV": 0.21, "below_conduction_band_eV": 0.47}, {"charges": "+1/0", "above_valence_band_eV": 0.39, "below_conduction_band_eV": 0.29}, {"charges": "0/-1", "above_valence_band_eV": 0.52, "below_conduction_band_eV": 0.16}], "formation_energy_with_fermi_level_at_valence_band_top_eV": {"+3": 2.91, "+2": 2.63, "+1": 2.85, "0": 3.23, "-1": 3.75}, "formation_energy_with_fermi_level_in_mid_gap_eV": 3.18, "growth_for_these_energies": {"favours_the_defect": "most", "chemical_potentials_from_elements_at_0_K_eV": {"In": -0.63}, "in_equilibrium_with": ["solid Zr₂Au₂In from the Materials Project"]}, "opposite_growth": {"chemical_potentials_from_elements_at_0_K_eV": {"In": -0.11}, "in_equilibrium_with": ["solid AuIn₂ from the Materials Project", "solid ZrIn₃ from the Materials Project"], "adds_to_formation_energy_eV": 0.52}, "unpaired_electrons": {"+2": 1, "+1": null, "0": 3, "-1": 2}, "capture_of_a_carrier": {"charge_before": 2, "captures": "electron", "zero_phonon_line_eV": 0.47, "relaxation_energy_eV": 0.05, "mean_phonon_energy_meV": null, "huang_rhys_factor": null, "classical_barrier_to_nonradiative_capture_eV": null, "emission_peak_if_radiative_eV": 0.42, "emission_width_at_300_K_eV": 0.12}}, "structure": {"cell": {"a": 6.467}, "sites": [["Zr", "4a", 0, 0, 0], ["Au", "4c", 0.25, 0.25, 0.25], ["In", "4b", 0.5, 0.5, 0.5]], "relaxed_in": "r²SCAN", "starting_structure": "a calculated one from the Materials Project"}, "ground_state": {"method": "r²SCAN", "program": "our DFT code", "energy_above_hull_meV_per_atom": 0, "magnetic_order": "none"}, "notes_on_the_results": {"notes": ["Charges from +3 to −3 were calculated, in a supercell of 48 atoms whose images lie 11.2 Å apart. There, at one mean-value k-point, away from Γ, VASP relaxed 17 defect structures with PBEsol, and then, with r²SCAN, the best at each charge that the defect held. A relaxation stops, often at its first step in the second functional, once it is predicted to gain under 4 meV more in the first or 8 meV in the second, and that gain is counted. One that runs out of steps may have up to 50 meV left. The size correction (after Kumagai and Oba) uses a static permittivity of 24.", "Aligned by the mean electrostatic potential, HSE06's valence-band top lies 0.16 eV below r²SCAN's, and its conduction-band bottom 0.07 eV below r²SCAN's, whose gap is 0.59 eV with the supercell's settings. These values leave out spin–orbit coupling, which narrows the ground state's gap by 0.12 eV. Unless it is said below, a deep level stays put while those edges move, so its depth changes by that edge's shift.", "At a charge of +1, its 4 nearest Au (at first 2.80 Å away) move about 0.05 Å inwards, and its 6 nearest Zr (at first 3.23 Å away) move by under 0.05 Å on average. At a charge of 0, with three unpaired electrons and 54% of the atoms' spin on six Zr, its 4 nearest Au (at first 2.80 Å away) move about 0.05 Å inwards, and its 6 nearest Zr (at first 3.23 Å away) move about 0.05 Å inwards. At a charge of +2, with one unpaired electron and 45% of the atoms' spin on four Zr, its 4 nearest Au (at first 2.80 Å away) move about 0.05 Å inwards, and its 6 nearest Zr (at first 3.23 Å away) move about 0.05 Å outwards. At a charge of −1, with two unpaired electrons, its 4 nearest Au (at first 2.80 Å away) move by under 0.05 Å on average, and its 6 nearest Zr (at first 3.23 Å away) move about 0.05 Å inwards.", "At a charge of +2 the defect can capture an electron from the conduction-band bottom, which frees 0.47 eV. The atoms then move, by 1.4 amu^½ Å in mass-weighted distance, and give 0.05 eV to phonons, so the emission peaks at 0.42 eV. They relax too little within the cell for the phonons' energy to be told from noise, but by a classical estimate the band is 0.12 eV wide at half its height at 300 K. As it came, that energy is 17 meV, for a Huang–Rhys factor of 2.8, which is only for information. The two states' parabolas cross 0.95 eV up, which is the classical barrier to capture without light. Any error in HSE06's gap passes into these energies. With so little relaxation the barrier can't be told from noise either. In our tests in GaN, this method's emission peaks were 0.15 to 0.9 eV too low.", "The spin isn't settled, since with two unpaired electrons the charge of +1 lies only about 0.03 eV higher than with none. That near the valence-band top, and at so high a charge, (+2/+1) may not lie in the gap at all, given the error of the correction for the cell's size.", "These further numbers aren't settled. States at a charge of −2 and −3 aren't counted, since a carrier is too loosely held for this method to be trusted on its energy. If they are counted, then by r²SCAN's own states, at +3, +2, +1, 0, −1, −2 and −3, (−1/−2) lies 0.13 eV below the conduction-band bottom, and (−2/−3) lies 0.03 eV below the conduction-band bottom. A carrier in a wide orbital is counted from its band edge there, and moves with it from r²SCAN to HSE06. The energy of so spread an electron depends on the cell. At its one k-point, the perfect crystal's lowest empty level lies 0.09 eV above the conduction-band bottom.", "A separate search, for the crystal's doping limits, found this defect lower, with a formation energy at the valence-band top of 4.95 eV at a charge of −3. So which charges are stable isn't settled, nor is any level or energy that this undercuts.", "These numbers aren't settled, and are only for information. The charges that came out stable are +2, +1, 0 and −1.", "At a charge of +3, where it isn't stable, the last carriers may be the band's own, which only so small a cell holds near the defect. The charges +1 and 0 are stable by 0.09 eV at most, which is within this method's error, so they may not all be stable. Each charge's spin was chosen at a k-point that splits degenerate levels, and in PBEsol unless another came close there, so a higher one may be the true one."], "on_the_method": {"known_error": "This sort of defect wasn't checked systematically, but donors' levels deeper than 0.1 eV were 0.4 eV from measured ones on average, and anion vacancies' 0.6 eV; formation energies were 0.5 eV off for Schottky and Frenkel pairs, nearly all in halides, and a like calculation of neutral oxygen vacancies was 0.8 eV off."}}, "run_times": {"this_property": ["Our DFT code, r²SCAN single point (3 atoms, 5×5×5 k-mesh): 4 s on 4 vCPUs (AMD EPYC).", "Our DFT code, HSE06 single point with band energies (3 atoms, 6×6×6 k-mesh, bands at 1 k-point): 14 s on 16 vCPUs (AMD EPYC).", "Our DFT code, r²SCAN single point with band energies (3 atoms, 7×7×7 k-mesh, bands at 4 k-points): 5 s on 4 vCPUs (AMD EPYC).", "Our DFT code, r²SCAN DFPT Γ-point phonons, permittivity and Born charges with their ground state (3 atoms, 8×8×8 k-mesh, further k-points of its own for the field's response): 15 s on 4 vCPUs (Intel Xeon 6975P-C).", "pydefect, finite-size charge corrections, 23 runs: 2 to 3 s each on 4 vCPUs, summing to 52 s.", "Its runs, timed or not, include those on the perfect crystal, and any on an element, but not those behind its hull of competing phases."]}}